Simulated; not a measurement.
{"formula": "Bi2CrS4", "space_group": "C2/m", "property": "orbital make-up of the electronic states", "method": {"name": "r²SCAN, with Löwdin's projections of the states", "program": "our DFT code", "known_error": "In our tests on 61 crystals, our DFT code and VASP agreed within 0.05 eV on a centre and 1 point on a share nine times in ten, but another choice of orbitals often changes a share by 10 to 60% of itself, and typically moves a centre by 0.1 eV, or by 0.3 for an early metal's d and 0.7 for a metal's p."}, "notes": ["Our DFT code projects the states on free atoms' orbitals, made orthogonal by Löwdin's method, and our own script averages over energy, so counts and shares are approximate.", "A shell's centre is the mean energy of the middle 80% of its filled states, over all its element's atoms, and its marks are the means around their 10% and 90% points. Its count includes its share of the bonds, so a formally empty shell has one too.", "Energies are from the Fermi level, and states are counted down to −17 eV. A shell may have gaps between its marks, so its centre is a mean and needn't be a level. Weight in a distant band can pull a mark far out, and the centre too.", "Densities of states are of both spins, and are converged to about 5%, except beside narrow peaks and in dips. Those at the Fermi level are averaged over about 0.1 eV, so beside a steep edge they take in its tail.", "The rest of the states lies in shells that aren't named, such as most elements' outer s, or in no orbital, as between the atoms. Most metals' empty p shells aren't projected on, so their neighbours' counts and shares take in part of that weight.", "These states are calculated without spin–orbit coupling, which would split Bi 6p.", "The remaining notes are on the crystal's structure and ground state.", "r²SCAN can give a metal moments that are too large, or that the real one lacks, and can choose the wrong order."], "caution": "The crystal's structure or ground state is in some doubt; see the notes after the results.", "values": {"filled_shells": {"Bi 6s": {"electrons_per_atom": 1.9, "centre_eV": -11.6, "lower_mark_eV": -15.2, "upper_mark_eV": -5.2}, "Bi 6p": {"electrons_per_atom": 2.2, "centre_eV": null, "lower_mark_eV": null, "upper_mark_eV": -2.8}, "Cr 3d": {"electrons_per_atom": 4.7, "centre_eV": -2.4, "lower_mark_eV": -5.1, "upper_mark_eV": -0.8}, "S 3p": {"electrons_per_atom": 4.7, "centre_eV": -4.05, "lower_mark_eV": -6.3, "upper_mark_eV": -2.4}}, "states_at_the_fermi_level_per_eV_per_atom": 0.077, "mean_states_per_eV_per_atom_in_ranges_from_the_fermi_level": {"−1.5 to 0 eV": 0.17, "−0.3 to 0 eV": 0.14, "0 to 0.3 eV": 0.16, "0 to 1.5 eV": 0.46}, "shares_at_the_fermi_level_percent": {"Cr 3d": 47, "S 3p": 24, "Bi 6p": 18, "Bi 6s": 1, "the rest": 10}, "states_at_the_fermi_level_per_eV_per_atom_of_its_element": {"Bi 6s": 0.003, "Bi 6p": 0.049, "Cr 3d": 0.25, "S 3p": 0.032}}, "structure": {"cell": {"a": 12.536, "b": 3.94, "c": 14.708, "beta": 115.11}, "sites": [["Bi", "4i", 0.2174, 0, 0.3697], ["Bi", "4i", 0.3484, 0, 0.1384], ["Cr", "2a", 0, 0, 0], ["Cr", "2c", 0, 0, 0.5], ["S", "4i", 0.0097, 0, 0.1672], ["S", "4i", 0.159, 0, 0.6708], ["S", "4i", 0.3459, 0, 0.959], ["S", "4i", 0.3983, 0, 0.5506]], "relaxed_in": "r²SCAN", "starting_structure": "a calculated one from the Open Quantum Materials Database"}, "ground_state": {"method": "r²SCAN", "program": "our DFT code", "energy_above_hull_meV_per_atom": 84, "magnetic_order": "ferromagnetic", "kind_of_order_is_decided_in_this_method": false}, "notes_on_the_results": {"notes": ["Part of Bi 6p lies far down, among the s bands, which pull its lower mark down to −13.4 eV, and can pull its centre too, which comes out at −5.75 eV, so neither is given as a value.", "Within 1.5 eV of the Fermi level the density of states, per eV and atom and averaged over about 0.1 eV, is highest (0.87) at the upper end of that range. Unaveraged, it is under 0.002, as in a gap or a very light band, from about −1.22 to −0.67 eV.", "The remaining notes are on the crystal's structure and ground state.", "The magnetic order is undecided, since the lowest states are too close to rank with confidence.", "The ground state's bands, in r²SCAN, touch or overlap only slightly, and that functional can close a real gap.", "Spin–orbit coupling takes the ground state's density of states at the Fermi level from 0.08 to 0.18 per eV per atom."]}, "run_times": {"this_property": ["Our DFT code, r²SCAN single point with density of states (14 atoms, 10×10×10 k-mesh, 18×18×18 k-mesh for the density of states, spin-polarised): 7.9 min on 16 vCPUs (AMD EPYC)."]}}